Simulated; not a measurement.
{"formula": "AgZn14Al", "space_group": "Amm2", "property": "orbital make-up of the electronic states", "method": {"name": "r²SCAN, with Löwdin's projections of the states", "program": "our DFT code", "known_error": "In our tests on 61 crystals, our DFT code and VASP agreed within 0.05 eV on a centre and 1 point on a share nine times in ten, but another choice of orbitals often changes a share by 10 to 60% of itself, and typically moves a centre by 0.1 eV, or by 0.3 for an early metal's d and 0.7 for a metal's p."}, "notes": ["Our DFT code projects the states on free atoms' orbitals, made orthogonal by Löwdin's method, and our own script averages over energy, so counts and shares are approximate.", "A shell's centre is the mean energy of the middle 80% of its filled states, over all its element's atoms, and its marks are the means around their 10% and 90% points. Its count includes its share of the bonds, so a formally empty shell has one too.", "In our tests against measurement (in arXiv:1505.05245 and arXiv:2007.11150), r²SCAN put the d states of Zn and Cd 1.6 to 3.2 eV too high.", "Energies are from the Fermi level, and states are counted down to −12 eV, or −17 for Zn 3d and Al 3p. A shell may have gaps between its marks, so its centre is a mean and needn't be a level. Weight in a distant band can pull a mark far out, and the centre too.", "Densities of states are of both spins, and are converged to about 5%, except beside narrow peaks and in dips. Those at the Fermi level are averaged over about 0.1 eV, so beside a steep edge they take in its tail."], "caution": "Some of these results are doubtful; see the notes after them.", "structure": {"cell": {"a": 9.877, "b": 5.252, "c": 9.122}, "sites": [["Ag", "2a", 0, 0, 0], ["Zn", "2b", 0.5, 0, 0.1663], ["Zn", "2b", 0.5, 0, 0.6663], ["Zn", "4c", 0.2557, 0, 0.8328], ["Zn", "4c", 0.2555, 0, 0.3331], ["Zn", "4d", 0, 0.2503, 0.2499], ["Zn", "4e", 0.5, 0.2501, 0.4167], ["Zn", "8f", 0.2535, 0.2494, 0.5833], ["Al", "2a", 0, 0, 0.4997]], "relaxed_in": "r²SCAN", "starting_structure": "a calculated one from the Alexandria database"}, "values": {"filled_shells": {"Ag 4d": {"electrons_per_atom": 9.8, "centre_eV": -5.91, "lower_mark_eV": -7.4, "upper_mark_eV": -4.7}, "Zn 3d": {"electrons_per_atom": 10.0, "centre_eV": -7.95, "lower_mark_eV": -8.6, "upper_mark_eV": -7.4}, "Al 3p": {"electrons_per_atom": 3.4, "centre_eV": -4.09, "lower_mark_eV": -8.4, "upper_mark_eV": -0.9}}, "states_at_the_fermi_level_per_eV_per_atom": 0.21, "mean_states_per_eV_per_atom_in_ranges_from_the_fermi_level": {"−1.5 to 0 eV": 0.25, "−0.3 to 0 eV": 0.22, "0 to 0.3 eV": 0.19, "0 to 1.5 eV": 0.27}, "shares_at_the_fermi_level_percent": {"Al 3p": 10, "Zn 3d": 2, "Ag 4d": 1, "the rest": 87}, "states_at_the_fermi_level_per_eV_per_atom_of_its_element": {"Ag 4d": 0.038, "Zn 3d": 0.005, "Al 3p": 0.32}}, "ground_state": {"method": "r²SCAN", "program": "our DFT code", "energy_above_hull_meV_per_atom": 28, "magnetic_order": "none"}, "notes_on_the_results": {"notes": ["Within 1.5 eV of the Fermi level the density of states, per eV and atom and averaged over about 0.1 eV, is highest (0.33) at +1.30 eV. Within 1.5 eV of the Fermi level it is lowest (0.18) at +0.25 eV.", "The rest of the states lies in shells that aren't named, such as most elements' outer s, or in no orbital, as between the atoms. At the Fermi level it is so large that the named shells are a poor description. Most metals' empty p shells aren't projected on, so their neighbours' counts and shares take in part of that weight."]}, "run_times": {"this_property": ["Our DFT code, r²SCAN single point with density of states (16 atoms, 256 k-points, 1,575-point k-mesh for the density of states): 70 s on 16 vCPUs (AMD EPYC)."]}}